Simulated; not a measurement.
{"formula": "Cs2CoSe2", "space_group": "Ibam", "property": "band gap", "method": {"name": "HSE06, without phonons or spin–orbit coupling", "program": "dft", "known_error": "In our tests on 44 magnetic insulators of 3d metals, HSE06 missed the measured gap, mostly an edge of absorption, by 0.7 eV on average, and was usually too wide."}, "notes": ["Whether the gap is direct is judged in the zone of the magnetic cell, which is twice as large as the crystal's primitive cell and folds its bands.", "HSE06 can open a false gap in a magnetic chalcogenide, pnictide or intermetallic compound of V, Cr, Fe, Co or Ni that is really a metal, or make a real gap far too wide: in one of our tests three times the measured one.", "Excitations within a partly filled d shell can absorb light far below this gap.", "The remaining notes are on the crystal's structure and ground state.", "r²SCAN+rVV10 can choose the wrong magnetic order, or give one to a crystal that really has none."], "structure": {"cell": {"a": 7.385, "b": 14.222, "c": 6.523}, "sites": [["Cs", "8j", 0.1642, 0.3513, 0], ["Co", "4a", 0, 0, 0.25], ["Se", "8j", 0.1698, 0.0936, 0]], "relaxed_in": "r²SCAN+rVV10", "starting_structure": "a calculated one from the Materials Project"}, "values": {"band_gap_eV": 3.19, "gap_type": "indirect", "least_direct_gap_eV": 3.27}, "ground_state": {"method": "r²SCAN+rVV10", "program": "dft", "energy_above_hull_meV_per_atom": 0, "band_gap_eV": 1.51, "magnetic_order": "antiferromagnetic"}, "run_times": {"this_property": ["HSE06 single point with band energies (20 atoms, 18 k-points, bands at 8 k-points, spin-polarised): 82 s on 32 vCPUs (AMD EPYC)."]}}